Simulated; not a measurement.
{"formula": "PtInGe", "space_group": "P4/nmm", "property": "orbital make-up of the electronic states", "method": {"name": "r²SCAN, with Löwdin's projections of the states", "program": "our DFT code", "known_error": "In our tests on 61 crystals, our DFT code and VASP agreed within 0.05 eV on a centre and 1 point on a share nine times in ten, but another choice of orbitals often changes a share by 10 to 60% of itself, and typically moves a centre by 0.1 eV, or by 0.3 for an early metal's d and 0.7 for a metal's p."}, "notes": ["Our DFT code projects the states on free atoms' orbitals, made orthogonal by Löwdin's method, and our own script averages over energy, so counts and shares are approximate.", "A shell's centre is the mean energy of the middle 80% of its filled states, over all its element's atoms, and its marks are the means around their 10% and 90% points. Its count includes its share of the bonds, so a formally empty shell has one too.", "Energies are from the Fermi level, and states are counted down to −12 eV, or −17 for In 5s, In 5p, Ge 4s and Ge 4p. A shell may have gaps between its marks, so its centre is a mean and needn't be a level. Weight in a distant band can pull a mark far out, and the centre too.", "Densities of states are of both spins, and are converged to about 5%, except beside narrow peaks and in dips. Those at the Fermi level are averaged over about 0.1 eV, so beside a steep edge they take in its tail.", "The rest of the states lies in shells that aren't named, such as most elements' outer s, or in no orbital, as between the atoms. Most metals' empty p shells aren't projected on, so their neighbours' counts and shares take in part of that weight.", "These states are calculated without spin–orbit coupling, which would split In 5p and Pt 5d."], "values": {"filled_shells": {"Pt 5d": {"electrons_per_atom": 9.0, "centre_eV": -3.93, "lower_mark_eV": -5.8, "upper_mark_eV": -2.2}, "In 5s": {"electrons_per_atom": 1.1, "centre_eV": -6.06, "lower_mark_eV": -9.1, "upper_mark_eV": -1.5}, "In 5p": {"electrons_per_atom": 2.0, "centre_eV": -3.89, "lower_mark_eV": -8.8, "upper_mark_eV": -0.6}, "Ge 4s": {"electrons_per_atom": 1.5, "centre_eV": -8.56, "lower_mark_eV": -11.2, "upper_mark_eV": -1.7}, "Ge 4p": {"electrons_per_atom": 2.5, "centre_eV": -3.96, "lower_mark_eV": -7.9, "upper_mark_eV": -0.7}}, "states_at_the_fermi_level_per_eV_per_atom": 0.33, "mean_states_per_eV_per_atom_in_ranges_from_the_fermi_level": {"−1.5 to 0 eV": 0.43, "−0.3 to 0 eV": 0.34, "0 to 0.3 eV": 0.34, "0 to 1.5 eV": 0.31}, "shares_at_the_fermi_level_percent": {"Ge 4p": 34, "In 5p": 29, "Pt 5d": 17, "Ge 4s": 8, "In 5s": 4, "the rest": 8}, "states_at_the_fermi_level_per_eV_per_atom_of_its_element": {"Pt 5d": 0.17, "In 5s": 0.038, "In 5p": 0.28, "Ge 4s": 0.081, "Ge 4p": 0.33}}, "structure": {"origin_choice": 2, "cell": {"a": 4.404, "c": 6.167}, "sites": [["Pt", "2c", 0.25, 0.25, 0.2812], ["In", "2a", 0.75, 0.25, 0], ["Ge", "2b", 0.75, 0.25, 0.5]], "relaxed_in": "r²SCAN", "starting_structure": "a calculated one from the Alexandria database"}, "ground_state": {"method": "r²SCAN", "program": "our DFT code", "energy_above_hull_meV_per_atom": 24, "magnetic_order": "none"}, "notes_on_the_results": {"notes": ["Within 1.5 eV of the Fermi level the density of states, per eV and atom and averaged over about 0.1 eV, is highest (0.55) at −0.90 eV. Within 1.5 eV of the Fermi level it is lowest (0.24) at +0.60 eV."]}, "run_times": {"this_property": ["Our DFT code, r²SCAN single point with density of states (6 atoms, 384 k-points, 2,475-point k-mesh for the density of states): 32 s on 4 vCPUs (AMD EPYC)."]}}